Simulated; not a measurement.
{"material": "amorphous SiO₂/largely crystalline HfO₂ with an oxide layer of Sc, at 3.6×10¹⁴ cations/cm²", "family": "thinner and thicker dipole layers between amorphous silica and largely crystalline hafnia", "design": {"dopant": "Sc", "codopant": null, "share": 50, "cations": 4}, "added_cations_1e14_per_cm2": {"Sc": 3.63}, "method": "Learned potentials made this structure. NEP89 quenched the two films, and PET-MAD relaxed them, and then, with every mass set to 25 u, melted the middle of the stack at 5000 K, held it at 3200 K for 4.5 ps, cooled it to 1400 K in 9 ps and then to 100 K, and relaxed it. r²SCAN at 500 eV (PAW, Γ point, dipole correction) then relaxed it for up to 12 steps, towards 0.12 eV/Å. Atoms tagged 0 stayed where the potentials put them, and those tagged 2 moved as one body. The undoped stacks' and crystalline oxides' values were calculated beforehand in the DFT code, with the same PAW files. A threshold shift is the vacuum step of a blank, which is the same stack with a layer of HfO₂, less this stack's. The blank's layer has as many cations as this one. What HSE06 adds to the blank is taken from a blank with eight. No cell was tested for whether bonds still join the silica to the hafnia.", "check_against_measurements": "At this dose the method failed its check. With La, Al and Y, mean shifts from the blank were 0.165 V off, where predicting no shift gives 0.166, though the three came out in the measured order. From the stack with no layer, which wasn't the check's zero, they were 0.05 V off. The measured values were interpolated or scaled from other doses, and the other elements and quantities are unchecked at this one. Measured with Sc alone, in other stacks: −0.05 V for a whole film of its oxide, with fixed charge taken out (Adachi et al., ECS Transactions 11(4), 157, 2007).", "limits": "There is no silicon channel, gate metal or fixed charge, and the layer was put at the interface by hand. The potentials have no explicit long-range electrostatics. PET-MAD's energies favour large dipoles more than r²SCAN's do, so it probably exaggerates differences between layers. The slab's free faces can set its gap. The melt's height is fixed by an assumed volume for each oxide, which the added thickness mostly repeats.", "note": "This is one small glass. Its step scatters from glass to glass by 0.6 to 1.2 V, depending on the layer, so only the mean of many is a prediction. A state's shares are as the DFT code divides it among the atoms, and another division would give other shares.", "zero_of_the_shifts": "The blank only adds HfO₂ to HfO₂, which should shift nothing, yet its vacuum step lies 0.21 ± 0.05 V from that of the stack with no layer, for an unknown cause. So the zero of these shifts is unsure by about that much, and those from the blank were mostly more negative than the measured ones. This layer's mean shift is negative from the blank and positive from the stack with no layer, so the calculation doesn't show which way it moves a threshold.", "threshold_shift_of_all_cells_V": {"mean": -0.007, "standard_error": 0.067, "cells": 128, "mean_from_the_stack_with_no_layer": 0.206}, "r2SCAN": {"vacuum_step_hafnia_less_silica_eV": -1.224, "slab_gap_eV": 3.798, "highest_filled_state_shares": {"O": 0.96, "Si": 0.0, "Hf": 0.04, "Sc": 0.0}, "lowest_empty_state_shares": {"O": 0.31, "Si": 0.01, "Hf": 0.08, "Sc": 0.6}, "threshold_shift_V": -0.173, "largest_force_left_eV_per_angstrom": 0.046, "dopants": {"Sc": {"effective_coordination_number": 5.11, "oxygen_bond_angstrom": 2.083, "share_of_its_oxygens_on_Si": 0.38, "share_of_its_oxygens_on_Hf": 0.75}}, "Si_O_Si_bridges": 43, "oxygens_on_one_Si": 10, "O_O_bonds": 0}, "structure_from_the_learned_potentials": {"cell_angstrom": [10.5, 10.5, 28.0], "elements": "O Si Si Si O O O Si O O O Si Si O Si O Si Si Si O Si O O Si O O O Si Si O O O O O Si O O Si O O Si O O O O Si O O Si O O O O Si O Si O O O Si Si O O Si O O O O O O O O O O O O O O O Hf O O O Hf O O O Hf O O Hf O Hf O O O O Hf O O O Hf O O Hf O O Hf Hf Hf O O O Hf O Hf O O O O O Hf Hf Hf Hf O O O Hf Hf O O Hf O O O Hf Hf Hf O Hf O O O Sc O Sc O Sc O Sc O O O", "tags": "0011110000011011100100011010011000111010011111001101010011111000110111101221211111121212122121112112222112212112212122121212211112221222112122211111111111", "positions_angstrom": [[3.377, 3.662, 6.087], [4.443, 4.417, 7.071], [7.249, 6.691, 9.188], [1.374, 0.977, 14.072], [6.37, 9.882, 14.03], [10.325, 7.855, 12.685], [4.053, 10.207, 8.536], [3.452, 9.07, 7.533], [10.32, 10.194, 5.901], [0.429, 7.787, 7.184], [9.6, 4.135, 7.399], [3.566, 8.539, 12.1], [4.902, 10.087, 9.932], [0.727, 4.237, 5.444], [5.214, 1.836, 11.866], [4.412, 0.803, 10.877], [0.879, 7.487, 11.523], [1.226, 7.245, 8.533], [0.24, 4.218, 8.517], [3.394, 4.577, 13.481], [5.361, 7.169, 7.016], [0.87, 9.965, 8.356], [9.397, 2.346, 5.41], [7.365, 0.008, 12.874], [0.712, 1.314, 10.192], [4.699, 8.564, 6.629], [0.431, 3.266, 12.06], [9.644, 3.925, 5.812], [10.428, 0.563, 9.031], [2.076, 8.601, 11.571], [9.092, 10.415, 9.672], [4.219, 6.012, 6.948], [7.773, 5.666, 8.043], [6.551, 6.678, 6.024], [1.425, 2.164, 11.344], [5.219, 3.201, 10.99], [9.998, 3.726, 9.815], [0.819, 9.331, 6.856], [0.703, 10.102, 14.643], [2.749, 7.837, 8.371], [1.814, 3.294, 6.29], [8.171, 7.963, 9.58], [1.817, 1.119, 12.515], [3.424, 3.224, 17.133], [9.399, 5.637, 11.577], [3.11, 5.601, 12.292], [6.019, 4.172, 6.679], [0.948, 5.666, 8.629], [7.893, 9.46, 10.15], [6.481, 10.055, 9.583], [9.992, 1.498, 7.778], [8.591, 0.664, 13.651], [1.41, 1.772, 5.88], [3.945, 3.837, 10.197], [2.364, 9.515, 6.405], [7.235, 5.285, 6.534], [3.866, 7.025, 12.776], [2.636, 2.974, 10.651], [0.509, 7.65, 9.952], [9.705, 4.031, 11.36], [7.759, 5.306, 11.805], [4.112, 3.984, 8.596], [5.928, 7.349, 8.543], [10.37, 1.303, 6.196], [6.936, 5.838, 10.524], [1.579, 6.051, 11.957], [1.483, 3.366, 7.888], [7.804, 9.391, 11.776], [4.611, 8.796, 10.91], [8.153, 3.673, 11.786], [3.762, 5.306, 10.841], [8.346, 4.826, 5.417], [1.526, 6.739, 18.761], [3.533, 5.484, 20.772], [0.032, 0.233, 20.769], [8.162, 3.251, 15.58], [7.032, 8.012, 20.582], [1.71, 4.268, 15.484], [4.61, 1.915, 13.374], [6.566, 2.582, 16.651], [5.61, 3.876, 15.374], [1.738, 1.578, 18.872], [2.666, 1.366, 14.974], [0.033, 4.01, 22.158], [6.293, 8.892, 17.839], [8.781, 2.716, 22.529], [8.838, 8.805, 15.259], [1.782, 1.347, 21.052], [10.498, 7.094, 16.698], [5.282, 7.969, 22.538], [3.533, 4.009, 22.155], [6.681, 1.198, 12.026], [5.284, 1.346, 21.052], [3.363, 9.967, 17.891], [5.597, 1.277, 18.744], [0.16, 2.036, 14.337], [3.531, 2.758, 20.569], [10.153, 7.35, 14.586], [7.536, 0.542, 16.562], [1.786, 5.157, 22.589], [3.532, 0.231, 20.766], [8.782, 6.602, 21.069], [1.782, 2.716, 22.523], [9.471, 5.434, 14.781], [10.252, 3.601, 15.537], [8.783, 10.413, 22.586], [0.033, 5.486, 20.777], [0.01, 2.475, 18.486], [0.031, 9.266, 22.165], [9.424, 0.332, 15.352], [3.437, 6.779, 16.721], [5.282, 2.715, 22.524], [0.025, 2.762, 20.571], [7.436, 10.448, 18.519], [5.283, 5.156, 22.588], [10.215, 7.803, 18.52], [0.023, 8.013, 20.583], [8.78, 7.97, 22.544], [4.897, 1.434, 16.182], [7.031, 2.76, 20.57], [5.24, 6.656, 18.904], [8.782, 1.349, 21.055], [6.938, 5.992, 18.194], [5.285, 6.598, 21.066], [7.034, 4.008, 22.157], [8.743, 1.509, 18.963], [6.973, 6.636, 16.265], [0.135, 4.238, 17.512], [3.628, 3.254, 15.107], [3.532, 9.265, 22.161], [7.034, 5.485, 20.774], [1.784, 10.412, 22.583], [3.681, 1.466, 18.049], [5.281, 10.411, 22.584], [1.78, 7.97, 22.536], [8.784, 5.158, 22.59], [4.312, 8.274, 17.864], [1.621, 5.874, 16.851], [7.033, 9.264, 22.164], [1.622, 6.999, 14.897], [1.783, 6.599, 21.066], [7.033, 0.231, 20.769], [3.53, 8.009, 20.581], [8.75, 6.556, 18.921], [4.536, 0.227, 14.613], [6.834, 4.099, 17.89], [6.848, 8.764, 15.833], [7.08, 5.772, 13.165], [3.481, 7.584, 14.794], [9.118, 9.408, 18.245], [7.311, 5.06, 14.947], [3.583, 9.326, 13.515], [10.152, 1.74, 16.691], [4.755, 8.789, 15.822]]}, "structure_after_r2SCAN": {"cell_angstrom": [10.5, 10.5, 28.0], "elements": "O Si Si Si O O O Si O O O Si Si O Si O Si Si Si O Si O O Si O O O Si Si O O O O O Si O O Si O O Si O O O O Si O O Si O O O O Si O Si O O O Si Si O O Si O O O O O O O O O O O O O O O Hf O O O Hf O O O Hf O O Hf O Hf O O O O Hf O O O Hf O O Hf O O Hf Hf Hf O O O Hf O Hf O O O O O Hf Hf Hf Hf O O O Hf Hf O O Hf O O O Hf Hf Hf O Hf O O O Sc O Sc O Sc O Sc O O O", "tags": "0011110000011011100100011010011000111010011111001101010011111000110111101221211111121212122121112112222112212112212122121212211112221222112122211111111111", "positions_angstrom": [[3.377, 3.662, 6.087], [4.443, 4.417, 7.071], [7.271, 6.718, 9.179], [1.649, 1.214, 14.057], [6.664, 10.208, 14.023], [10.485, 8.044, 12.67], [4.053, 10.207, 8.536], [3.452, 9.07, 7.533], [10.32, 10.194, 5.901], [0.429, 7.787, 7.184], [9.6, 4.135, 7.399], [3.722, 8.692, 12.057], [4.996, 10.173, 9.866], [0.727, 4.237, 5.444], [5.442, 1.964, 11.775], [4.61, 0.915, 10.823], [1.028, 7.617, 11.524], [1.226, 7.245, 8.533], [0.24, 4.218, 8.517], [3.669, 4.742, 13.398], [5.361, 7.169, 7.016], [0.87, 9.965, 8.356], [9.397, 2.346, 5.41], [7.626, 0.215, 12.788], [0.76, 1.343, 10.168], [4.699, 8.564, 6.629], [0.544, 3.363, 11.981], [9.644, 3.925, 5.812], [10.428, 0.563, 9.031], [2.221, 8.741, 11.555], [9.126, 10.446, 9.703], [4.219, 6.012, 6.948], [7.773, 5.666, 8.043], [6.551, 6.678, 6.024], [1.507, 2.221, 11.284], [5.348, 3.332, 10.919], [9.954, 3.739, 9.801], [0.819, 9.331, 6.856], [0.967, 10.374, 14.692], [2.749, 7.837, 8.371], [1.814, 3.294, 6.29], [8.199, 8.003, 9.529], [1.989, 1.234, 12.474], [3.861, 3.55, 17.049], [9.568, 5.761, 11.498], [3.287, 5.766, 12.244], [6.019, 4.172, 6.679], [0.948, 5.666, 8.629], [7.921, 9.488, 10.124], [6.56, 10.109, 9.478], [9.992, 1.498, 7.778], [8.923, 0.851, 13.478], [1.41, 1.772, 5.88], [4.018, 3.91, 10.189], [2.364, 9.515, 6.405], [7.235, 5.285, 6.534], [4.065, 7.178, 12.693], [2.732, 3.022, 10.622], [0.595, 7.701, 9.97], [9.785, 4.128, 11.348], [7.938, 5.515, 11.848], [4.112, 3.984, 8.596], [5.928, 7.349, 8.543], [10.37, 1.303, 6.196], [7.035, 5.932, 10.572], [1.74, 6.206, 12.004], [1.483, 3.366, 7.888], [7.855, 9.472, 11.753], [4.739, 8.891, 10.842], [8.265, 3.87, 11.926], [3.831, 5.403, 10.77], [8.346, 4.826, 5.417], [2.045, 7.304, 18.662], [4.024, 6.08, 20.678], [0.523, 0.829, 20.674], [8.542, 3.539, 15.502], [7.523, 8.607, 20.487], [2.087, 4.593, 15.449], [4.889, 2.079, 13.295], [6.902, 2.933, 16.601], [5.965, 4.17, 15.27], [2.201, 2.04, 18.804], [2.96, 1.634, 14.912], [0.524, 4.606, 22.063], [6.63, 9.397, 17.788], [9.272, 3.312, 22.435], [9.145, 9.189, 15.26], [2.273, 1.943, 20.957], [10.903, 7.514, 16.675], [5.773, 8.565, 22.443], [4.024, 4.604, 22.06], [6.933, 1.367, 11.887], [5.775, 1.942, 20.957], [3.743, 10.329, 17.813], [6.07, 1.801, 18.621], [0.461, 2.32, 14.283], [4.022, 3.353, 20.474], [10.489, 7.752, 14.614], [7.913, 0.97, 16.51], [2.277, 5.752, 22.494], [4.023, 0.826, 20.671], [9.274, 7.198, 20.974], [2.273, 3.312, 22.428], [9.831, 5.816, 14.824], [10.636, 3.949, 15.469], [9.274, 11.009, 22.491], [0.524, 6.082, 20.682], [0.452, 2.891, 18.394], [0.523, 9.862, 22.07], [9.676, 0.745, 15.279], [3.862, 7.03, 16.65], [5.774, 3.311, 22.429], [0.516, 3.357, 20.476], [7.861, 10.88, 18.485], [5.774, 5.751, 22.493], [10.712, 8.358, 18.429], [0.515, 8.609, 20.488], [9.271, 8.566, 22.449], [5.252, 1.722, 16.083], [7.522, 3.355, 20.475], [5.726, 7.124, 18.831], [9.273, 1.945, 20.96], [7.43, 6.418, 18.175], [5.776, 7.194, 20.971], [7.525, 4.604, 22.062], [9.175, 1.997, 18.883], [7.365, 7.06, 16.26], [0.509, 4.66, 17.446], [3.994, 3.506, 15.024], [4.024, 9.86, 22.066], [7.526, 6.08, 20.679], [2.275, 11.007, 22.488], [4.109, 1.809, 17.98], [5.772, 11.007, 22.489], [2.271, 8.566, 22.441], [9.275, 5.753, 22.495], [4.663, 8.616, 17.793], [1.996, 6.245, 16.789], [7.524, 9.86, 22.069], [1.989, 7.332, 14.86], [2.274, 7.195, 20.971], [7.524, 0.827, 20.674], [4.021, 8.605, 20.486], [9.23, 7.126, 18.844], [4.797, 0.449, 14.578], [7.306, 4.572, 17.689], [7.18, 9.132, 15.812], [7.373, 6.098, 13.216], [3.886, 7.774, 14.734], [9.564, 9.922, 18.129], [7.686, 5.396, 15.002], [3.87, 9.503, 13.447], [10.586, 2.12, 16.63], [5.075, 9.074, 15.768]]}, "run_times": ["melt and quench of 2 cells with the learned potential PET-MAD, 64 runs (154 atoms): 1,883 to 4,346 s each on 4 vCPUs (AMD EPYC, Intel Xeon).", "r²SCAN relaxation, 128 runs (154 atoms): 101 to 874 s each on 16 vCPUs (AMD EPYC, Intel Xeon).", "HSE06 single point, 4 runs (154 atoms): 328 to 434 s each on 16 vCPUs (AMD EPYC)."]}